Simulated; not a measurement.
{"formula": "CaLa3Sn2", "space_group": "Ibam", "property": "electric field gradients and quadrupole couplings", "method": {"name": "r²SCAN", "program": "dft", "known_error": "In our tests on 74 crystals, none a known magnet or with a U, 83 quadrupole couplings lay typically 10% from the measured ones, but small ones can be far off, and in four salts with nearly degenerate d orbitals Fe's Mössbauer splittings were mostly 1.6 to 3 times too large."}, "notes": ["The gradients are for atoms at rest. Vzz is the tensor's principal value of largest size. A coupling is the size of eQVzz/h, for the isotope's tabulated quadrupole moment Q (Stone, IAEA, INDC(NDS)-0833, 2021). A site's number counts its element's sites in the structure's order.", "Spin–orbit coupling is left out, which can move the gradients at and beside Sn. In our tests it moved some heavy elements' by next to nothing, and Bi's in Bi₂Se₃ by over half.", "The gradients are those of the magnetic state, whose order, uneven filling of the orbitals or slight distortion can give a site a gradient or an asymmetry that the structure's symmetry forbids. Where it makes a site's atoms differ, the largest is given. An NQR line leaves out the hyperfine field of that order, which would split it.", "The remaining notes are on the crystal's structure and ground state.", "r²SCAN can give a metal moments that are too large, or that the real one lacks, and can choose the wrong order."], "caution": "Some of these results are doubtful; see the notes after them.", "values": {"sites": {"Ca": {"Vzz_1e21_V_per_m2": -2.34, "asymmetry": 0.05, "isotope": "43Ca", "quadrupole_coupling_size_MHz": 2.31, "highest_NQR_line_MHz": 0.494}, "La1": {"Vzz_1e21_V_per_m2": -15.9, "asymmetry": 0.52, "Vzz_axis": "along b", "isotope": "139La", "quadrupole_coupling_size_MHz": 79.2, "highest_NQR_line_MHz": 16.5}, "La2": {"Vzz_1e21_V_per_m2": -1.77, "asymmetry": 0.66, "Vzz_axis": "along c", "isotope": "139La", "quadrupole_coupling_size_MHz": 8.84, "highest_NQR_line_MHz": 1.81}, "Sn": {"Vzz_1e21_V_per_m2": 3.7, "asymmetry": 0.15}}}, "structure": {"cell": {"a": 6.824, "b": 17.801, "c": 6.723}, "sites": [["Ca", "4a", 0, 0, 0.25], ["La", "4b", 0.5, 0, 0.25], ["La", "8j", 0.2493, 0.3194, 0], ["Sn", "8j", 0.2462, 0.132, 0]], "relaxed_in": "r²SCAN", "starting_structure": "a calculated one from the Alexandria database"}, "ground_state": {"method": "r²SCAN", "program": "dft", "energy_above_hull_meV_per_atom": 18, "magnetic_order": "ferromagnetic"}, "notes_on_the_results": {"notes": ["At Ca and Sn, a coarser mesh of k-points may change the gradient by up to a quarter, or by 0.04 × 10²¹ V/m² where it is small."]}, "run_times": {"this_property": ["r²SCAN single point with electric field gradients, 2 runs (12 atoms, spin-polarised): 22 s (240 k-points) and 42 s (480 k-points) on 16 vCPUs (AMD EPYC)."]}}